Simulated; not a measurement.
{"formula": "Ca2Pd4Sn3Bi", "space_group": "P-4m2", "property": "electric field gradients and quadrupole couplings", "method": {"name": "r²SCAN", "program": "our DFT code", "known_error": "In our tests on 74 crystals, 83 quadrupole couplings of various elements lay typically 10% from the measured ones, and within 25% four times in five, though small ones can be far off."}, "notes": ["The gradients are for atoms at rest. Vzz is the tensor's principal value of largest size. A coupling is the size of eQVzz/h, for the isotope's tabulated quadrupole moment Q (Stone, IAEA, INDC(NDS)-0833, 2021, and for Bi arXiv:2503.19488). A site's number counts its element's sites in the structure's order. The gradients are calculated with harder PAW data than usual, which can change the gradients at elements other than Bi by about a tenth.", "Spin–orbit coupling is left out, which can move the gradients at and beside Sn and Bi. In our tests it moved some heavy elements' by next to nothing, and Bi's in Bi₂Se₃ by over half."], "caution": "Some of these results are doubtful; see the notes after them.", "structure": {"cell": {"a": 4.609, "c": 10.861}, "sites": [["Ca", "2g", 0, 0.5, 0.2365], ["Pd", "1a", 0, 0, 0], ["Pd", "1b", 0.5, 0.5, 0], ["Pd", "2g", 0, 0.5, 0.6413], ["Sn", "1c", 0.5, 0.5, 0.5], ["Sn", "2g", 0, 0.5, 0.8797], ["Bi", "1d", 0, 0, 0.5]], "relaxed_in": "r²SCAN", "starting_structure": "a calculated one from the Alexandria database"}, "values": {"sites": {"Ca": {"Vzz_1e21_V_per_m2": 0.47, "asymmetry": 0.82, "isotope": "43Ca", "quadrupole_coupling_size_MHz": 0.466, "highest_NQR_line_MHz": 0.093}, "Pd1": {"Vzz_1e21_V_per_m2": 3.44, "asymmetry": 0.0, "isotope": "105Pd", "quadrupole_coupling_size_MHz": 54.9, "highest_NQR_line_MHz": 16.5}, "Pd2": {"Vzz_1e21_V_per_m2": 3.84, "asymmetry": 0.0, "isotope": "105Pd", "quadrupole_coupling_size_MHz": 61.2, "highest_NQR_line_MHz": 18.4}, "Pd3": {"Vzz_1e21_V_per_m2": -2.07, "asymmetry": 0.57, "isotope": "105Pd", "quadrupole_coupling_size_MHz": 33.0, "highest_NQR_line_MHz": 9.37}, "Sn1": {"Vzz_1e21_V_per_m2": -14.6, "asymmetry": 0.0}, "Sn2": {"Vzz_1e21_V_per_m2": -2.5, "asymmetry": 0.25}, "Bi": {"Vzz_1e21_V_per_m2": -37.5, "asymmetry": 0.0, "Vzz_axis": "along c", "isotope": "209Bi", "quadrupole_coupling_size_MHz": 383, "highest_NQR_line_MHz": 63.8}}}, "ground_state": {"method": "r²SCAN", "program": "our DFT code", "energy_above_hull_meV_per_atom": 66, "magnetic_order": "none"}, "notes_on_the_results": {"notes": ["By Löwdin's projections, Bi's p orbital along the axis of Vzz holds 1.29 electrons, and the two across it 1.03 each on average. These counts move charge from anions to cations, so they compare only between sites with like neighbours, and to about 0.03 electron. In our tests such counts followed large changes of a gradient, but not always those of about 10%.", "The gradient at Pd1, Pd2 and Pd3 is what is left of large parts that cancel. In our repeats of gradients over 0.3 × 10²¹ V/m² that passed our other checks, our DFT code's and VASP's sizes differed by over a quarter at 3 of 36 sites of Pd and 12 of 55 of Pt.", "At Ca, Pd1, Pd2, Pd3, Sn1 and Sn2, a coarser mesh of k-points may change the gradient by up to a quarter, or by 0.04 × 10²¹ V/m² where it is small.", "Where the asymmetry is near 1, Vzz's sign and axis say little."]}, "run_times": {"this_property": ["Our DFT code, r²SCAN single point with electric field gradients (10 atoms, 1,690 k-points, 800 eV cutoff): 82 s on 16 vCPUs (AMD EPYC).", "Our DFT code, r²SCAN single point with electric field gradients (10 atoms, 784 k-points, 800 eV cutoff): 3.0 min on 4 vCPUs (AMD EPYC).", "Our DFT code, r²SCAN single point (10 atoms, 384 k-points): 42 s on 4 vCPUs (AMD EPYC).", "Together these used 37 vCPU-minutes."]}}